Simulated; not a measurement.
{"formula": "Fe2Rh", "space_group": "Cmmm", "property": "magnetocrystalline anisotropy and orbital moments", "method": {"name": "r²SCAN with spin–orbit coupling, in the projected form, by second variation, summed by tetrahedra", "program": "dft", "known_error": "On 20 ferromagnetic metals in our tests, given their measured structures and orders, it had the measured easy direction for 16 and the anisotropy constant within a factor of two for 10, but another order can reverse its sign. r²SCAN has no unique form for spins that can tilt. On 60 random magnets with small cells, in the DFT code but with smearing, older PAW data and coarser k-meshes, the spin–orbit part in its multicollinear form, which we trust less, differed from the projected form's by a median of 21%, and had the other sign for 6. In the projected form, second variation came within 10% of self-consistent runs for 56 of the 58 of those that had both."}, "notes": ["The anisotropy field is 2K/M, the magnetic hardness is √(K/μ₀M²), and the bound on the energy product is for a coercivity as large as that field.", "The anisotropy is for 0 K, and includes the dipolar energy. We haven't tested the orbital moments against measurements.", "An element's sites are numbered as they come in the structure.", "The remaining notes are on the crystal's structure and ground state.", "r²SCAN can give a metal moments that are too large, or that the real one lacks, and can choose the wrong order."], "caution": "The crystal's structure or ground state is in some doubt; see the notes after the results.", "values": {"anisotropy_constant_MJ_per_m3": 0.55, "anisotropy_energy_meV_per_magnetic_atom": 0.066, "easy_axis": "c", "hard_axis": "b", "direction_is_clear_of_the_k_point_error": true, "anisotropy_field_T": 0.65, "magnetic_hardness_parameter": 0.39, "bound_on_the_energy_product_kJ_per_m3": 757, "spin_magnetisation_T": 2.11, "orbital_moments_μB": {"spins along c": {"Fe1": 0.063, "Fe2": 0.053, "Fe3": 0.063, "Rh": 0.064}, "spins along a": {"Fe1": 0.06, "Fe2": 0.055, "Fe3": 0.059, "Rh": 0.061}}}, "structure": {"cell": {"a": 4.185, "b": 12.511, "c": 2.946}, "sites": [["Fe", "2a", 0, 0, 0], ["Fe", "2c", 0.5, 0, 0.5], ["Fe", "4i", 0, 0.3388, 0], ["Rh", "4j", 0, 0.1669, 0.5]], "relaxed_in": "r²SCAN", "starting_structure": "a calculated one from the Alexandria database"}, "ground_state": {"method": "r²SCAN", "program": "dft", "energy_above_hull_meV_per_atom": 0, "magnetic_order": "ferromagnetic"}, "notes_on_the_results": {"notes": ["Spin–orbit coupling is added to the collinear state by second variation. In r²SCAN the spin moments within atomic spheres are Fe1 3.19, Fe2 2.79, Fe3 3.28, Rh 1.01 μB. The magnetic atoms are taken to be those of Fe1, Fe2 and Fe3.", "The easiest direction is c. Spins along a cost 0.066 meV per magnetic atom more, and along b, the hardest, 0.077. The barrier between the first two is K = 0.55 MJ/m³, to within about 0.04 from the k-points and how they are summed.", "In meV per magnetic atom, the energy along a less that along c is made of +0.051 from spin–orbit coupling in second variation with smearing, +0.010 from removing the smearing and +0.005 from the dipolar fields between the atoms (without a sample's shape). Half the change in each element's spin–orbit energy is Fe +0.034, Rh +0.014. That splits what two elements cause together equally between them, and would add up to the first part if second order were exact.", "Orbital moments are means over a site's atoms, projected on orthogonalised (Löwdin) atomic orbitals, in second variation, and positive where parallel to the atom's spin.", "The dipolar part is summed over the spin density of the run without spin–orbit coupling. It leaves out each atom's field on itself, taking an atom to be all the points that lie nearest to it.", "In its projected form, r²SCAN sees the spin density only along the direction that is being tested, so a tilt of the spins away from that direction has no exchange field.", "The finest k-mesh has 3,888 points. The directions' energies are summed on it by tetrahedra, which have no smearing but converge more slowly with the k-mesh. The density, the spin and orbital moments and the elements' shares have a Gaussian smearing of 0.1 eV. The PAW data and the cutoff, of 561 eV, are the defaults of the DFT code.", "The remaining notes are on the crystal's structure and ground state.", "The ground state leaves out spin–orbit coupling, which is strong on Rh, and can change or remove the moments, and with them the order and any gap."]}, "run_times": {"this_property": ["r²SCAN single point (6 atoms, 486 k-points, spin-polarised): 24 s on 4 vCPUs (Intel Xeon).", "NumPy and SciPy, dipolar sum over the spin density: 3 s on 4 vCPUs (Intel Xeon).", "r²SCAN single point with force-theorem magnetic anisotropy, continued from the converged state (6 atoms, 486 k-points, 3,888-point k-mesh for the non-self-consistent bands, spin-polarised): 3.5 min on 4 vCPUs (Intel Xeon).", "Together these used 16 vCPU-minutes."]}}